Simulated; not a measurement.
{"formula": "Ba2VO3F", "space_group": "Pmmn", "property": "lattice thermal conductivity", "of": {"temperature_K": 600}, "method": {"name": "the phonons' Boltzmann equation with three-phonon, four-phonon and isotope scattering but none by spins, and wave-like tunnelling between branches, on forces from r²SCAN+U", "program": "The DFT code, phono3py 4.13 and FourPhonon 1.3, with our own scripts for the force constants", "known_error": "Our test against measurement left out runs that failed such a check."}, "notes": ["The crystal is taken as perfectly ordered, and any mixing of its elements on one kind of site, as in a solid solution, would usually lower the conductivity, and greatly if their masses differ widely.", "An element's sites are numbered in the order in which the structure lists them.", "Wavevectors q are in the reciprocal axes of the conventional cell.", "The remaining notes are on the crystal's structure and ground state.", "In our tests on oxides, the gap in r²SCAN with a U missed measured ones by 0.5 eV on average, and was about as often too wide as too narrow.", "r²SCAN+U can choose the wrong magnetic order, or give one to a crystal that really has none.", "With a U, an order of the d orbitals can distort a crystal far more than it really does."], "caution": "Some of these results are doubtful; see the notes after them.", "structure": {"origin_choice": 2, "cell": {"a": 3.929, "b": 4.168, "c": 13.576}, "sites": [["Ba", "2a", 0.25, 0.25, 0.1064], ["Ba", "2a", 0.25, 0.25, 0.3774], ["V", "2a", 0.25, 0.25, 0.7672], ["O", "2a", 0.25, 0.25, 0.9054], ["O", "2b", 0.25, 0.75, 0.2565], ["O", "2b", 0.25, 0.75, 0.752], ["F", "2a", 0.25, 0.25, 0.5826]], "relaxed_in": "r²SCAN+U (U = 1 eV on V)", "starting_structure": "a calculated one from the Open Quantum Materials Database"}, "values": {"conductivity_W_per_m_K": null}, "ground_state": {"method": "r²SCAN+U", "program": "dft", "energy_above_hull_meV_per_atom": 5, "magnetic_order": "antiferromagnetic"}, "notes_on_the_results": {"notes": ["Those differ slightly, which adds to the error of any difference between the runs, and can by itself fail a check.", "The conductivity isn't settled, since the fitted force constants miss the cubic forces by 30.5%, where the limit is 25%. That is a failure of the fit, which in a magnet or a metal can come of the electrons changing their state as the atoms move.", "In displacements as large as thermal motion's at 600 K the cubic forces are 32.1% of the harmonic ones, and we trust force constants of the lattice at rest only up to 30%. Its phonons' widths are on average 12.9% of their frequencies, where we trust this perturbation theory only up to 8%. The solution itself came to 1.38 W/(m K), as a mean over directions. That and the figures below may be far off, and count as no values. In our tests, crystals that were too anharmonic mostly came out at 0.4 to 0.9 times their measured conductivities, but CuI at 4 times. The force constants were fitted to the forces in 50 randomly displaced supercells, with Born charges found by perturbation theory with PBEsol+U, on the crystal as relaxed in that, with a U of 2.4 eV on V.", "By direction, the solution came to 1.74 W/(m K) along a, 1.53 along b and 0.86 along c.", "The forces are those of the antiferromagnetic state that was calculated, at 0 K. Its spins or orbitals then have less symmetry than the crystal, so the fit averages the force constants over their domains, and misses the harmonic forces by 8.7%. Heat that the spins carry is left out, and so is their scattering of phonons. That scattering would lower the lattice's part, above all where the spins are disordered. In our test at 300 K, MnF₂, MnO and MnTe, and NiO and Fe₂O₃ with a U, came out at 0.7 to 1.4 times their measured conductivities, but Cr₂O₃ at 3.4 times.", "The heat capacity is 2.51 MJ/(m³ K). In displacements as large as classical thermal motion's, the cubic forces are 32% of the harmonic ones. The strongest bonds set that figure, which says little of a loosely held atom. Over all the modes, most of which carry little heat, the phonons' widths are on average 12.9% of their frequencies. Four-phonon collisions make 14% of the scattering of those that carry the heat.", "Half of the heat is carried by phonons below 54 cm⁻¹, and nine tenths below 314, in a spectrum that reaches 665. Half is carried by free paths of over 5.8 nm, in modes that hold 0.91% of the heat capacity. Half is carried by phonons that are faster than 2.3 km/s, and half by those that live longer than 2.2 ps. These medians follow whichever modes still carry the heat, so more scattering can raise them. Those figures are of the mean over directions. In the worst one, half of the heat is carried by modes that hold 0.08% of the heat capacity, and the carriers' velocities have a median component that way of 1.8 km/s, and their lifetimes a median of 4.5 ps. In the best, those are 1.00%, 2.0 km/s and 1.5 ps.", "By frequency, in steps of 50 cm⁻¹ from zero, the shares of the heat are 48, 27, 7, 1, 3, 3, 3 and 4%, with 4% above 400. By branch, counted from the lowest at each wavevector, the first 6 carry 20, 18, 12, 7, 11 and 3%, and the other 36 together 29%.", "These are the 8 modes with the largest shares of the heat on this mesh of 507 wavevectors, each with its number of equivalent wavevectors, its frequency, speed and lifetime, and their joint share: branch 1 at q = (0, 1/13, 0), ×2, 15 cm⁻¹, 2.5 km/s, 50 ps, 4.0%; branch 2 at q = (0, 0, 1/3), ×2, 17 cm⁻¹, 1.9 km/s, 52 ps, 3.5%; branch 3 at q = (1/13, 0, 0), ×2, 35 cm⁻¹, 5.2 km/s, 8.4 ps, 3.0%; branch 5 at q = (1/13, 1/13, 1/3), ×8, 58 cm⁻¹, 4.0 km/s, 3.6 ps, 2.7%; branch 2 at q = (0, 1/13, 1/3), ×4, 24 cm⁻¹, 2.4 km/s, 16 ps, 2.5%; branch 1 at q = (1/13, 1/13, 0), ×4, 21 cm⁻¹, 2.4 km/s, 18 ps, 2.4%; branch 3 at q = (1/13, 1/13, 0), ×4, 47 cm⁻¹, 4.9 km/s, 4.2 ps, 2.3%; branch 1 at q = (0, 0, 1/3), ×2, 16 cm⁻¹, 1.8 km/s, 34 ps, 2.1%. The modes nearest Γ also stand for the longer waves that the mesh misses, so their shares, and those of the lowest frequencies, depend on the mesh.", "It would be 13% higher without four-phonon scattering, the same with one isotope of each element, and 1% lower by relaxation times, which treat every collision as resisting the flow. Tunnelling between modes gives 33% of it, or 0.45 W/(m K), which is left out of the shares of the heat above. Our own correction for the longest sound waves, which phono3py's mesh samples poorly, gives 9% of the conductivity. In grains of 100 nm, whose walls scatter every phonon, it is 1.24 W/(m K), or 90% as much. That includes 0.45 W/(m K) of tunnelling, which was calculated again with the walls' scattering added to the modes' widths. Of the heat in those grains, tunnelling aside, half is carried below 64 cm⁻¹ and nine tenths below 338, and the lowest three branches carry 44%. With tunnelling, the conductivity within such a grain is 1.61 W/(m K) along a, 1.35 along b and 0.74 along c. Tunnelling isn't calculated again for the mean values without four-phonon scattering and with one isotope of each element, but is held at 0.45 W/(m K).", "By the fitted force constants, the lowest optical mode at Γ is 39 cm⁻¹, moving the atoms mostly along a, with 69% of its kinetic energy on Ba (43% on Ba2 and 27% on Ba1), 14% on V and 12% on O; and the lowest mode of the waves that double the cell, at q = (0, 0, 1/2), is 21 cm⁻¹, moving the atoms mostly along b, with 72% of its kinetic energy on Ba (46% on Ba1 and 26% on Ba2), 13% on V and 13% on O. Under 40 cm⁻¹ the fit can be off by tens of cm⁻¹, and can hide a weak instability. A mode can be low because its atoms are heavy, so these shares needn't show which atom is held most loosely.", "At 600 K its phonons are strongly damped. Heat then also shifts their frequencies, which is left out, and can change the value by a third or more.", "A separate calculation of its harmonic spectrum, by frozen waves, found no imaginary mode at its own wavevectors.", "The remaining notes are on the crystal's structure and ground state.", "The crystal's relaxation began in space group P4/nmm with 14 atoms in the primitive cell, and didn't keep that symmetry.", "The lowest calculated mixture of competing phases rests on the fitted energy of V, with which that metal's compounds are usually off by 0.1 eV for each of its atoms, and seldom by over 0.3. Alloys and other metal-rich compounds of V are left out in r²SCAN+U, and one of them might lower the mixture."]}, "run_times": {"this_property": ["Drawing of randomly displaced supercells: 2 s on 4 vCPUs (AMD EPYC).", "r²SCAN+U single point, 53 runs (spin-polarised): from 87 s (84 atoms, 6 k-points) to 29 min (140 atoms, 6 k-points) on 16 vCPUs, summing to 6.5 h.", "r²SCAN+U single point, with its SCF unconverged (140 atoms, 6 k-points, spin-polarised): 83 min on 16 vCPUs (Intel Xeon).", "r²SCAN+U single point (140 atoms, 6 k-points, spin-polarised): 3.0 h on 32 vCPUs (Intel Xeon).", "PBEsol+U single point, 2 runs (28 atoms, 24 k-points, spin-polarised): 17 to 22 s each on 16 vCPUs (Intel Xeon).", "PBEsol+U search for the lowest filling of the orbitals (28 atoms, 9 k-points, spin-polarised, light settings): 2.7 min on 4 vCPUs (Intel Xeon).", "PBEsol+U relaxation, 2 runs (28 atoms, spin-polarised): 29 s (100 k-points, 2 steps) and 43 s (24 k-points, 9 steps) on 16 vCPUs.", "PBEsol+U single point with band energies, 3 runs (28 atoms, 100 k-points, spin-polarised): from 63 s (bands at 70 k-points) to 1.9 min (bands at 51 k-points) on 16 vCPUs, summing to 4.4 min.", "PBEsol+U DFPT permittivity and Born charges with their ground state (28 atoms, 60 k-points, 240-point k-mesh for the field's response in a reduced basis, spin-polarised): 18 min on 32 vCPUs (Intel Xeon).", "phono3py and FourPhonon, phonon Boltzmann transport with three-phonon scattering and randomly sampled four-phonon processes, after a fit of force constants to given forces (14 atoms, 507 three-phonon q-points): 3.2 min on 16 vCPUs (AMD EPYC).", "Together these used 234 vCPU-hours."]}}